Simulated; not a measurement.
{"formula": "Sr2Pd3Al4Ge", "space_group": "P-4m2", "property": "optical response and colour of a metal", "method": {"name": "r²SCAN", "program": "dft", "known_error": "In our tests on 21 metals, its reflectance near 633 nm missed the measured one by 4 percentage points in the median, but by 19 to 28 in copper, TiN and AuAl₂, and in an earlier test by 38 in VN."}, "notes": ["The spectrum is that of independent particles, without local fields or spin–orbit coupling. The free electrons' damping isn't calculated, but taken as 0.1 eV. The transitions between bands are smeared by 0.1 eV, and their lifetimes, which would smooth peaks and dips, are left out.", "A reflectance is a flat surface's at normal incidence, and the colour is that of its mirror reflection in daylight. They and ε are means over polarisations. The film is free-standing and has that mean ε, and the sunlight is AM1.5G. The sphere is far smaller than the wavelength, and a value for a range is a mean over photon energy.", "The lowest plasmon is taken as the first energy at which ε₁ rises through zero with an ε₂ under 2, or under 5 if that zero is sharp. The strongest peak of energy loss can lie far higher. Over 8 eV ε₁ often grazes zero, so the plasmon can be many eV wide, and another zero could have counted. Its energy hasn't been tested against measurement."], "values": {"unscreened_plasma_energy_of_free_electrons_eV": 4.41, "least_unscreened_plasma_energy_over_polarisations_eV": 2.06, "polarisation_of_plasmon_and_onset": "across c", "lowest_plasmon_eV": 12.56, "interband_onset_eV": null, "reflectance_percent": {"450 nm": 60, "550 nm": 69, "633 nm": 70, "650 nm": 70}, "permittivity_at_633_nm": {"ε1": -14, "ε2": 19}, "interband_ε2": {"0.5 eV": 72, "0.75 eV": 40, "1 eV": 37, "1.25 eV": 30, "1.5 eV": 22, "2 eV": 17, "3 eV": 6.1, "5 eV": 5.2}, "plasmonic_quality_−ε1/ε2_at_633_nm": 0.75, "colour_CIELAB": {"L*": 86, "a*": -1, "b*": 8, "C*": 8}, "sunlight_absorbed_by_an_opaque_piece_percent": 32, "daylight_through_a_10_nm_film_percent": 30, "width_of_hyperbolic_range_eV": 0.0, "absorption_of_a_small_sphere_in_water_um2_per_um3": {"400 to 700 nm": 26, "700 to 1350 nm": 4.5}, "mean_interband_ε2_from_800_to_2500_nm": 37}, "structure": {"cell": {"a": 4.41, "c": 10.416}, "sites": [["Sr", "2g", 0, 0.5, 0.2455], ["Pd", "1a", 0, 0, 0], ["Pd", "2g", 0, 0.5, 0.6231], ["Al", "1c", 0.5, 0.5, 0.5], ["Al", "1d", 0, 0, 0.5], ["Al", "2g", 0, 0.5, 0.8669], ["Ge", "1b", 0.5, 0.5, 0]], "relaxed_in": "r²SCAN", "starting_structure": "a calculated one from the Alexandria database"}, "ground_state": {"method": "r²SCAN", "program": "dft", "energy_above_hull_meV_per_atom": 114, "magnetic_order": "none"}, "notes_on_the_results": {"notes": ["The free electrons' plasma energy is 4.41 eV (5.2 across c and 2.1 along c). The plasmon is given for light polarised across c, where the crystal conducts best. With the transitions between bands, the lowest plasmon lies at 12.56 eV, where that polarisation's ε₁ rises through zero and ε₂, with the free electrons' part, is 0.92.", "For light polarised across c, the ε₂ of the transitions between bands is already over 1 at 0.3 eV, the lowest energy that is looked at, so no onset is given. A clear window, in which it stays under 1 just above the plasmon, is looked for only where the plasmon lies under 5 eV.", "The absorption of a small sphere of it in water has no strong, clear peak between 0.5 and 5 eV, but rises to 87 μm² per μm³ by 5 eV. The sphere's plasmon needs ε₁ near −3.5 and a small ε₂.", "From 3.25 eV to 3.89 eV, ε₁ is negative for one polarisation and positive for another, and that is the widest of several such stretches. But to count as hyperbolic it has to be larger in size than ε₂ in both, and no such range is 0.05 eV wide. Within that stretch it comes nearest at 3.76 eV, where ε is −2.2 + 6.7i across c and 0.48 + 7.0i along c."]}, "run_times": {"this_property": ["r²SCAN single point with independent-particle optics (10 atoms, 294 k-points, 147-point k-mesh for the optics, 138 bands, k·p interpolation between the k-points): 98 s on 4 vCPUs (Intel Xeon)."]}}